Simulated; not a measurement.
{"subject": "A step of wet etching: the Si–O bond of Si(CH₃)(OH)₂–OSiH₃, attacked in water by water, helped by H₂SO₄, with 3 further water molecules", "context": "The cluster is a free molecule that stands for one site of a low-k organosilicate, with no lattice to hold it. The etchant is met in hot sulfuric acid. Clusters and etchants are crossed systematically, so this needn't be a workable etch, and one step's rate isn't a film's etch rate.", "cluster_smiles": "C[Si:1](O)(O)[O:2][SiH3]", "etchant_smiles": "[OH2:3].OS(O)(=O)=O", "numbered_atoms": "1 is the centre, 2 leaves it, and 3 or an atom like it attacks. Protons on N, O, S and halogens are free to move, so the names are of the starting forms.", "total_charge": 0, "method": {"search": "A learned potential (OrbMol-v2), with a correction for the solvent that we fitted to DFT, searched at random for the complexes, intermediates and saddles, with protons passing directly or by way of the other molecules. It kept only paths on which the named etchant breaks the named bond, though a water may bind the centre too, and which leave the cluster's other bonds whole. So an attack by another of the molecules, on another bond or on a capping group may be faster. Most of that search ran on a quicker network that we taught to copy the potential, which then refined the lowest. All structures are closed shells, so no path by way of radicals, or of the solid's own electrons and holes, was searched.", "structures_and_vibrations": "B3LYP-D4 in PySCF, in a C-PCM continuum of water with SMD's radii (but at least 2 Å for metals), then converged the lowest candidates, followed each saddle downhill to both its ends by relaxations in short steps, and gave the vibrations, by differences of its forces. Its basis is def2-SVP on H to F, and def2-TZVP on heavier atoms without the main groups' f functions, with diffuse functions on N, chalcogens and halogens. Every structure, vibration and energy here is from DFT or beyond. ", "energies": "Final energies are single points by PySCF, in the def2-TZVPD basis with density fitting, in SMD's continuum of water at 25 °C, with SMD18's radii for Br and I and at least 2 Å for each metal. Elements past Kr have def2's scalar-relativistic core potentials, and there is no other relativity, no spin–orbit coupling and no counterpoise correction. The second continuum is C-PCM, with 1.2 times the van der Waals radii (1.32 Å for H, and at least 2.4 Å for metals) and no surface tensions. The values in a vacuum are on the same structures. There most ions with two or more negative charges don't bind their last electrons, which only the basis holds in. CCSD(T) is a composite estimate of its basis limit in a vacuum, with ωB97M-V's solvation energy added: Hartree–Fock in quadruple zeta, MP2's correlation extrapolated from triple and quadruple zeta (both by PySCF), and Psi4's DLPNO-CCSD(T) less its local MP2 in triple zeta, with its normal cut-offs, but for a tight one on pairs and looser ones on triples. The bases are jun-cc-pV(n+d)Z for H, B to F and Al to Cl, cc-pwCVnZ for the d block, and aug-cc-pwCVnZ less its highest diffuse shell for the heavier p block, with core potentials from Cu on. The d block's outer cores and the heavier p block's d shells are correlated, and other cores are frozen. On 14 small reactions of ours, the local approximation was 0.014 eV (0.6% of their mean size) from canonical CCSD(T) on average, and at most 0.04 eV (3%), and bound every complex a little too weakly.", "charges_and_bond_orders": "Charges, Wiberg's bond orders (both in intrinsic atomic orbitals) and frontier levels are ωB97M-V's in SMD. Atoms are numbered by their lines in that point's own structure, and angles are in degrees.", "free_energies": "A free energy adds to each method's energy the zero-point and thermal terms of a rigid rotor and harmonic oscillator, with Grimme's free-rotor entropy for soft modes, at 1 mol/L. Each state is the lowest arrangement that was found for it, with no symmetry number or entropy of conformers, so values are for one bond. Changes of conformer and of hydrogen bonds, the moves of protons away from an intermediate's centre or within the reactants' and products' complexes, and a metal's uptake of water are all taken to be fast.", "barriers_and_rates": "The barrier is the largest rise in free energy along the path, from the separate reactants, their complex, or any intermediate that is reached before that rise's top. B3LYP-D4, with estimated thermal terms, judges which minima off the path are so reached. But where such a minimum seemed deep enough to raise the barrier, and its way in lay within about 30 kJ/mol of that top, ωB97M-V at 25 °C settles it for all methods. Every method's barrier is along the path that is lowest by ωB97M-V, which needn't be its own lowest. Rates are Eyring's, with no tunnelling or recrossing. The continuum is that of pure water at 25 °C at every temperature, which is a rough stand-in for a hot or concentrated bath, and its own entropy is counted in the energy. Bringing molecules together costs a gas's entropy here, so a barrier from the separate reactants probably grows too fast with temperature, by roughly 15 kJ/mol in 100 K, and these rates give no reliable activation energy."}, "known_errors": "These calculations missed their check against measurements, in every method. On 31 measured rates of molecules in water, ωB97M-V's barriers are 13 kJ/mol (17%) off on average, which is over a hundredfold in rate. It orders 49 of 53 clearly different pairs of molecules' rates rightly, but its differences are about as far off as the measured ones are large. Against 19 etch rates of Si, Ge and their compounds, each taken as one site's barrier, it's 27 kJ/mol (30%) off, and orders only 16 of 21 clear pairs rightly, so it doesn't predict selectivities. Its 22 activation energies are 30 kJ/mol (51%) too low on average. No molecule tested an oxidation, fluoride's attack on Si, or any bond of Si or Ge but Si–O, and nothing tested HfO₂, ZrO₂, a low-k film or any III–V compound but AlN. For Si–O bonds, ωB97M-V's barriers are 13 kJ/mol (19%) too high on average for four methylsiloxanes with H₃O⁺ and OH⁻, but 30 (30%) too low against six etch rates of silica. Water's own path also runs in such a bath, so a barrier above water's doesn't mean that this etchant slows the step. In our own tests, three new searches in place of the one, with an earlier and less thorough way of following them up, moved 102 barriers by 4 kJ/mol (6%) on average, 13 of them by over 10, and by at most 26. Converging and vibrating the structures again in a triple-zeta basis on every atom moved 21 smaller cases' barriers by 1.2 kJ/mol (1.4%) on average, and by at most 4. The forces leave out the grid's response. Adding it, on a finer grid, moved 34 structures' free energies by 0.3 kJ/mol on average (0.4% of a typical barrier), and by at most 3.", "separate_reactants": {"about": "The zero of every level is the cluster alone at 1 mol/L, and the etchant together with its waters at 1 mol/L, each in the continuum. That leaves out the coming together of HSO₄⁻ and H₃O⁺ from a dilute bath, whose free energy is +13 kJ/mol by ωB97M-V at 1 mol/L, from three waters round each.", "cluster": {"centre": "Si2", "centre's_charge": 1.86, "centre's_neighbours": [{"atoms": "Si2–O5", "group": "O(Si), which leaves", "length_ang": 1.635, "bond_order": 0.72, "charge": -1.02, "hydrogen_bonds_accepted": 0}, {"atoms": "Si2–C1", "group": "CH₃", "length_ang": 1.839, "bond_order": 0.8, "charge": -0.94, "angle_from_the_leaving_atom": 112}, {"atoms": "Si2–O3", "group": "OH", "length_ang": 1.648, "bond_order": 0.75, "charge": -0.91, "hydrogen_bonds_accepted": 0, "angle_from_the_leaving_atom": 110}, {"atoms": "Si2–O4", "group": "OH", "length_ang": 1.653, "bond_order": 0.74, "charge": -0.92, "hydrogen_bonds_accepted": 0, "angle_from_the_leaving_atom": 104}], "highest_filled_eV": -10.98, "lowest_empty_eV": 0.73}, "etchant_with_its_waters": {"molecules": "HSO₄⁻ + H₃O⁺ + 3 H₂O", "highest_filled_eV": -10.392}}, "mechanism": "associative: the centre takes a new group, and the bond breaks afterwards", "lowest_path_found": [{"point": "the reactants' complex", "molecules": "Si₂CH₈O₃ + HSO₄⁻ + H₃O⁺ + 3 H₂O", "free_energy_at_25_C_kJ_per_mol": {"ωB97M-V": 21.2, "PBE0-D3(BJ)": 14.9, "r²SCAN-D4": 14.0, "LC-ωPBE-D3(BJ)": 21.1, "ωB97M-V in C-PCM": 18.2}, "energy_without_thermal_terms_by_ωB97M-V_kJ_per_mol": -41.9, "centre": "Si2", "centre's_charge": 1.84, "centre's_neighbours": [{"atoms": "Si2–O5", "group": "O(Si), which leaves", "length_ang": 1.626, "bond_order": 0.75, "charge": -1.01, "hydrogen_bonds_accepted": 0}, {"atoms": "Si2–C1", "group": "CH₃", "length_ang": 1.837, "bond_order": 0.82, "charge": -0.94, "angle_from_the_leaving_atom": 111}, {"atoms": "Si2–O3", "group": "OH", "length_ang": 1.656, "bond_order": 0.72, "charge": -0.9, "hydrogen_bonds_accepted": 1, "angle_from_the_leaving_atom": 106}, {"atoms": "Si2–O4", "group": "OH", "length_ang": 1.658, "bond_order": 0.72, "charge": -0.88, "hydrogen_bonds_accepted": 1, "angle_from_the_leaving_atom": 110}]}, {"point": "saddle 1", "what": "Between the two ends of its descents, Si2–O13 forms.", "unstable_mode_per_cm": "123i", "that_mode_mostly_changes": ["Si2–O13"], "free_energy_at_25_C_kJ_per_mol": {"ωB97M-V": 70.8, "PBE0-D3(BJ)": 74.4, "r²SCAN-D4": 70.3, "LC-ωPBE-D3(BJ)": 73.9, "ωB97M-V in C-PCM": 72.3}, "energy_without_thermal_terms_by_ωB97M-V_kJ_per_mol": 3.2, "centre": "Si2", "centre's_charge": 1.79, "centre's_neighbours": [{"atoms": "Si2–O5", "group": "O(Si), which leaves", "length_ang": 1.724, "bond_order": 0.6, "charge": -0.99, "hydrogen_bonds_accepted": 1}, {"atoms": "Si2–C1", "group": "CH₃", "length_ang": 1.849, "bond_order": 0.82, "charge": -0.92, "angle_from_the_leaving_atom": 102}, {"atoms": "Si2–O3", "group": "OH", "length_ang": 1.652, "bond_order": 0.76, "charge": -0.89, "hydrogen_bonds_accepted": 0, "angle_from_the_leaving_atom": 98}, {"atoms": "Si2–O4", "group": "OH", "length_ang": 1.679, "bond_order": 0.68, "charge": -0.85, "hydrogen_bonds_accepted": 1, "angle_from_the_leaving_atom": 97}, {"atoms": "Si2–O13", "group": "OH₂", "length_ang": 2.313, "bond_order": 0.2, "charge": -0.74, "hydrogen_bonds_accepted": 0, "angle_from_the_leaving_atom": 172}]}, {"point": "intermediate 1", "what": "an adduct", "molecules": "Si₂CH₁₀O₄ + HSO₄⁻ + H₃O⁺ + 2 H₂O", "free_energy_at_25_C_kJ_per_mol": {"ωB97M-V": 66.4, "PBE0-D3(BJ)": 68.3, "r²SCAN-D4": 63.3, "LC-ωPBE-D3(BJ)": 67.7, "ωB97M-V in C-PCM": 66.0}, "energy_without_thermal_terms_by_ωB97M-V_kJ_per_mol": -1.4, "centre": "Si2", "centre's_charge": 1.77, "centre's_neighbours": [{"atoms": "Si2–O5", "group": "O(Si), which leaves", "length_ang": 1.768, "bond_order": 0.55, "charge": -0.99, "hydrogen_bonds_accepted": 1}, {"atoms": "Si2–C1", "group": "CH₃", "length_ang": 1.859, "bond_order": 0.8, "charge": -0.92, "angle_from_the_leaving_atom": 99}, {"atoms": "Si2–O3", "group": "OH", "length_ang": 1.662, "bond_order": 0.74, "charge": -0.9, "hydrogen_bonds_accepted": 0, "angle_from_the_leaving_atom": 95}, {"atoms": "Si2–O4", "group": "OH", "length_ang": 1.692, "bond_order": 0.67, "charge": -0.85, "hydrogen_bonds_accepted": 1, "angle_from_the_leaving_atom": 93}, {"atoms": "Si2–O13", "group": "OH₂", "length_ang": 2.035, "bond_order": 0.32, "charge": -0.71, "hydrogen_bonds_accepted": 0, "angle_from_the_leaving_atom": 172}]}, {"point": "saddle 2", "what": "Between the two ends of its descents, H24 moves from O7 to O5.", "unstable_mode_per_cm": "532i", "that_mode_mostly_changes": ["O5–H24", "O7–H24"], "free_energy_at_25_C_kJ_per_mol": {"ωB97M-V": 69.1, "PBE0-D3(BJ)": 70.3, "r²SCAN-D4": 65.5, "LC-ωPBE-D3(BJ)": 66.7, "ωB97M-V in C-PCM": 67.8}, "energy_without_thermal_terms_by_ωB97M-V_kJ_per_mol": 13.0, "centre": "Si2", "centre's_charge": 1.78, "centre's_neighbours": [{"atoms": "Si2–O5", "group": "O(Si), which leaves", "length_ang": 1.845, "bond_order": 0.45, "charge": -0.92, "hydrogen_bonds_accepted": 1}, {"atoms": "Si2–C1", "group": "CH₃", "length_ang": 1.86, "bond_order": 0.8, "charge": -0.92, "angle_from_the_leaving_atom": 92}, {"atoms": "Si2–O3", "group": "OH", "length_ang": 1.659, "bond_order": 0.74, "charge": -0.89, "hydrogen_bonds_accepted": 0, "angle_from_the_leaving_atom": 89}, {"atoms": "Si2–O4", "group": "OH", "length_ang": 1.691, "bond_order": 0.67, "charge": -0.85, "hydrogen_bonds_accepted": 1, "angle_from_the_leaving_atom": 89}, {"atoms": "Si2–O13", "group": "OH₂", "length_ang": 1.906, "bond_order": 0.41, "charge": -0.72, "hydrogen_bonds_accepted": 0, "angle_from_the_leaving_atom": 175}], "other_changing_bonds": [{"atoms": "O5–H24", "length_ang": 1.23, "bond_order": 0.39}, {"atoms": "O7–H24", "length_ang": 1.189, "bond_order": 0.44}]}, {"point": "intermediate 2", "what": "an adduct", "molecules": "Si₂CH₁₁O₄⁺ + HSO₄⁻ + 3 H₂O", "free_energy_at_25_C_kJ_per_mol": {"ωB97M-V": 67.6, "PBE0-D3(BJ)": 71.6, "r²SCAN-D4": 68.9, "LC-ωPBE-D3(BJ)": 66.9, "ωB97M-V in C-PCM": 64.0}, "energy_without_thermal_terms_by_ωB97M-V_kJ_per_mol": 7.2, "centre": "Si2", "centre's_charge": 1.78, "centre's_neighbours": [{"atoms": "Si2–O5", "group": "OH(Si), which leaves", "length_ang": 1.942, "bond_order": 0.36, "charge": -0.85, "hydrogen_bonds_accepted": 0}, {"atoms": "Si2–C1", "group": "CH₃", "length_ang": 1.855, "bond_order": 0.81, "charge": -0.92, "angle_from_the_leaving_atom": 90}, {"atoms": "Si2–O3", "group": "OH", "length_ang": 1.655, "bond_order": 0.74, "charge": -0.89, "hydrogen_bonds_accepted": 0, "angle_from_the_leaving_atom": 85}, {"atoms": "Si2–O4", "group": "OH", "length_ang": 1.68, "bond_order": 0.69, "charge": -0.85, "hydrogen_bonds_accepted": 1, "angle_from_the_leaving_atom": 88}, {"atoms": "Si2–O13", "group": "OH₂", "length_ang": 1.845, "bond_order": 0.46, "charge": -0.72, "hydrogen_bonds_accepted": 0, "angle_from_the_leaving_atom": 175}]}, {"point": "saddle 3", "what": "Between the two ends of its descents, Si2–O5 breaks and H31 moves from O13 to O15.", "unstable_mode_per_cm": "142i", "that_mode_mostly_changes": ["Si2–O5", "O15–H31"], "free_energy_at_25_C_kJ_per_mol": {"ωB97M-V": 76.3, "PBE0-D3(BJ)": 81.4, "r²SCAN-D4": 74.3, "LC-ωPBE-D3(BJ)": 79.4, "ωB97M-V in C-PCM": 73.2}, "energy_without_thermal_terms_by_ωB97M-V_kJ_per_mol": 15.8, "centre": "Si2", "centre's_charge": 1.8, "centre's_neighbours": [{"atoms": "Si2–O5", "group": "OH(Si), which leaves", "length_ang": 2.297, "bond_order": 0.21, "charge": -0.88, "hydrogen_bonds_accepted": 0}, {"atoms": "Si2–C1", "group": "CH₃", "length_ang": 1.845, "bond_order": 0.82, "charge": -0.93, "angle_from_the_leaving_atom": 87}, {"atoms": "Si2–O3", "group": "OH", "length_ang": 1.642, "bond_order": 0.77, "charge": -0.9, "hydrogen_bonds_accepted": 0, "angle_from_the_leaving_atom": 83}, {"atoms": "Si2–O4", "group": "OH", "length_ang": 1.647, "bond_order": 0.74, "charge": -0.87, "hydrogen_bonds_accepted": 1, "angle_from_the_leaving_atom": 84}, {"atoms": "Si2–O13", "group": "OH₂", "length_ang": 1.79, "bond_order": 0.5, "charge": -0.71, "hydrogen_bonds_accepted": 0, "angle_from_the_leaving_atom": 171}], "other_changing_bonds": [{"atoms": "O13–H31", "length_ang": 1.085, "bond_order": 0.55}, {"atoms": "O15–H31", "length_ang": 1.383, "bond_order": 0.28}]}, {"point": "the products' complex", "molecules": "SiCH₆O₃ + HSO₄⁻ + SiH₄O + H₃O⁺ + 2 H₂O", "free_energy_at_25_C_kJ_per_mol": {"ωB97M-V": 30.3, "PBE0-D3(BJ)": 22.2, "r²SCAN-D4": 23.3, "LC-ωPBE-D3(BJ)": 29.4, "ωB97M-V in C-PCM": 24.3}, "energy_without_thermal_terms_by_ωB97M-V_kJ_per_mol": -33.4, "centre": "Si2", "centre's_charge": 1.84, "centre's_neighbours": [{"atoms": "Si2–O5", "group": "OH(Si), which leaves", "length_ang": 3.648, "bond_order": 0, "charge": -0.88, "hydrogen_bonds_accepted": 1}, {"atoms": "Si2–C1", "group": "CH₃", "length_ang": 1.836, "bond_order": 0.82, "charge": -0.94}, {"atoms": "Si2–O3", "group": "OH", "length_ang": 1.671, "bond_order": 0.69, "charge": -0.86, "hydrogen_bonds_accepted": 1}, {"atoms": "Si2–O4", "group": "OH", "length_ang": 1.651, "bond_order": 0.73, "charge": -0.89, "hydrogen_bonds_accepted": 1}, {"atoms": "Si2–O13", "group": "OH", "length_ang": 1.636, "bond_order": 0.79, "charge": -0.93, "hydrogen_bonds_accepted": 0}]}], "barrier": {"at_25_C_kJ_per_mol": {"ωB97M-V": 76.3, "PBE0-D3(BJ)": 81.4, "r²SCAN-D4": 74.3, "LC-ωPBE-D3(BJ)": 79.4, "ωB97M-V in C-PCM": 73.2}, "range_over_the_methods_kJ_per_mol": 8.2, "that_range_as_percent_of_ωB97M-V's_barrier": 11, "by_ωB97M-V_it_runs": "from the separate reactants to saddle 3", "its_parts_by_ωB97M-V_kJ_per_mol": {"energy_in_a_vacuum": -41.3, "the_continuum": 57.1, "zero_point_energy": 5.0, "thermal_enthalpy": -0.8, "minus_T_times_entropy": 56.3}, "the_same_rise_by_the_structures'_B3LYP-D4_kJ_per_mol": 82.9}, "rates": [{"celsius": 25, "barrier_by_ωB97M-V_kJ_per_mol": 76.3, "log10_of_the_rate_per_second_with_1_mol_per_L_of_etchant_with_its_parts_together": {"ωB97M-V": -0.6, "PBE0-D3(BJ)": -1.5, "r²SCAN-D4": -0.2, "LC-ωPBE-D3(BJ)": -1.1, "ωB97M-V in C-PCM": 0.0}}, {"celsius": 80, "barrier_by_ωB97M-V_kJ_per_mol": 86.8, "log10_of_the_rate_per_second_with_1_mol_per_L_of_etchant_with_its_parts_together": {"ωB97M-V": 0.0, "PBE0-D3(BJ)": -0.7, "r²SCAN-D4": 0.3, "LC-ωPBE-D3(BJ)": -0.4, "ωB97M-V in C-PCM": 0.5}}, {"celsius": 160, "barrier_by_ωB97M-V_kJ_per_mol": 101.9, "log10_of_the_rate_per_second_with_1_mol_per_L_of_etchant_with_its_parts_together": {"ωB97M-V": 0.7, "PBE0-D3(BJ)": 0.0, "r²SCAN-D4": 0.9, "LC-ωPBE-D3(BJ)": 0.3, "ωB97M-V in C-PCM": 1.0}}], "another_path": {"mechanism": "associative: the centre takes a new group, and the bond breaks afterwards", "points": ["the reactants' complex", "saddle 1", "intermediate 1", {"point": "saddle 4", "what": "Between the two ends of its descents, Si2–O5 breaks, H24 moves from O7 to O5 and H31 moves from O13 to O15.", "unstable_mode_per_cm": "134i", "that_mode_mostly_changes": ["Si2–O5"], "free_energy_at_25_C_kJ_per_mol": {"ωB97M-V": 81.8, "PBE0-D3(BJ)": 84.4, "r²SCAN-D4": 80.3, "LC-ωPBE-D3(BJ)": 85.3, "ωB97M-V in C-PCM": 75.5}, "energy_without_thermal_terms_by_ωB97M-V_kJ_per_mol": 19.0, "centre": "Si2", "centre's_charge": 1.8, "centre's_neighbours": [{"atoms": "Si2–O5", "group": "OH(Si), which leaves", "length_ang": 2.23, "bond_order": 0.23, "charge": -0.87, "hydrogen_bonds_accepted": 0}, {"atoms": "Si2–C1", "group": "CH₃", "length_ang": 1.844, "bond_order": 0.83, "charge": -0.92, "angle_from_the_leaving_atom": 88}, {"atoms": "Si2–O3", "group": "OH", "length_ang": 1.623, "bond_order": 0.81, "charge": -0.92, "hydrogen_bonds_accepted": 0, "angle_from_the_leaving_atom": 87}, {"atoms": "Si2–O4", "group": "OH", "length_ang": 1.664, "bond_order": 0.71, "charge": -0.85, "hydrogen_bonds_accepted": 1, "angle_from_the_leaving_atom": 82}, {"atoms": "Si2–O13", "group": "OH₂", "length_ang": 1.821, "bond_order": 0.47, "charge": -0.7, "hydrogen_bonds_accepted": 0, "angle_from_the_leaving_atom": 173}], "other_changing_bonds": [{"atoms": "O5–H24", "length_ang": 1.025, "bond_order": 0.65}, {"atoms": "O7–H24", "length_ang": 1.55, "bond_order": 0.18}, {"atoms": "O13–H31", "length_ang": 1.057, "bond_order": 0.59}, {"atoms": "O15–H31", "length_ang": 1.449, "bond_order": 0.23}]}, "the products' complex"], "barrier_at_25_C_kJ_per_mol": {"ωB97M-V": 81.8, "PBE0-D3(BJ)": 84.4, "r²SCAN-D4": 80.3, "LC-ωPBE-D3(BJ)": 85.3, "ωB97M-V in C-PCM": 75.5}}, "net_reaction": {"about": "That bond's reaction with the neutral reagent, between separate molecules in the continuum with no explicit water, each at 1 mol/L but for water, which is pure. Against eight measured equilibria, ωB97M-V's net reactions are 28 kJ/mol (109%) too favourable for the four in which HF replaces a borate's OH, and 6 (47%) off on average for the rest.", "smiles": "C[Si](O)(O)O[SiH3] + O >> C[Si](O)(O)O + O[SiH3]", "free_energy_at_25_C_kJ_per_mol": {"ωB97M-V": 4.8, "PBE0-D3(BJ)": 5.0, "r²SCAN-D4": 4.0, "LC-ωPBE-D3(BJ)": 6.6, "CCSD(T)": 6.9, "ωB97M-V in C-PCM": 5.6}, "energy_without_thermal_terms_by_ωB97M-V_kJ_per_mol": 19.6}, "other_saddles_or_held_points": {"about": "These are the structures' own B3LYP-D4 energies, with no thermal terms, above the reactants' complex. None is on the paths above.", "list": [{"between": ["the reactants' complex", "intermediate 2"], "is_a_saddle": true, "energy_kJ_per_mol": 75.6, "changing_bonds_ang": ["Si–O 1.83", "Si–O 2.00", "O–H 1.20", "O–H 1.22"]}]}, "starts_in_the_search": 9797, "series": ["Si–OSiH₃, with OH or CH₃ on the centre, in which what changes is the number of CH₃ groups on the centre", "Si(OH)₂R–OSiH₃, in which what changes is the group R on the centre", "Si(CH₃)(OH)₂–OSiH₃ with each etchant"], "structures_ang": {"the separate cluster": ["C -0.397 -0.706 -1.971", "Si 0.187 -0.639 -0.228", "O 1.637 -1.423 -0.179", "O -0.876 -1.294 0.856", "O 0.368 0.902 0.288", "Si 0.000 2.008 1.450", "H -0.552 -1.749 -2.290", "H -1.351 -0.166 -2.078", "H 0.341 -0.245 -2.646", "H 2.095 -1.509 0.671", "H -1.137 -2.221 0.750", "H 0.542 1.575 2.761", "H 0.614 3.298 1.059", "H -1.471 2.168 1.558"], "the reactants' complex": ["C 3.529 0.378 -0.447", "Si 1.727 0.706 -0.579", "O 1.100 1.411 0.782", "O 0.961 -0.744 -0.824", "O 1.396 1.733 -1.795", "Si 0.411 2.620 -2.768", "O -1.178 -3.875 0.701", "O -2.310 0.172 1.028", "S -2.793 -0.645 -0.254", "O -3.968 0.033 -0.773", "O -3.072 -1.974 0.287", "O -1.675 -0.635 -1.203", "O -1.394 2.491 0.438", "O -0.013 -0.439 2.532", "O 0.853 -2.452 1.150", "H 4.079 1.312 -0.252", "H 3.731 -0.320 0.381", "H 3.917 -0.067 -1.377", "H 0.834 0.813 1.519", "H -0.023 -0.719 -0.975", "H 1.074 2.763 -4.085", "H 0.201 3.961 -2.173", "H -0.894 1.939 -2.938", "H -1.890 -3.216 0.503", "H -1.089 -4.418 -0.098", "H -0.917 -0.303 2.174", "H -0.086 -0.396 3.499", "H -2.014 1.127 0.785", "H -0.441 2.287 0.592", "H 0.536 -1.767 1.830", "H -1.624 3.190 1.071", "H 0.036 -3.076 0.951", "H 0.995 -1.889 0.320"], "saddle 1": ["C 2.596 -0.373 1.893", "Si 1.102 -0.191 0.819", "O 1.210 -0.506 -0.799", "O -0.008 0.986 1.268", "O 0.146 -1.550 1.279", "Si 0.317 -2.844 2.301", "O -2.109 -1.547 -0.110", "O -3.000 0.891 -0.290", "S -2.326 1.905 -1.119", "O -1.350 2.699 -0.157", "O -1.479 1.275 -2.144", "O -3.219 2.917 -1.636", "O 2.144 1.698 -0.016", "O -1.537 -1.494 -2.572", "O 1.107 2.288 -2.456", "H 3.275 0.487 1.848", "H 2.282 -0.511 2.941", "H 3.157 -1.273 1.591", "H 0.747 -1.309 -1.083", "H -0.693 0.656 1.873", "H -0.879 -3.697 2.118", "H 0.398 -2.384 3.708", "H 1.542 -3.609 1.965", "H -1.268 -1.568 0.447", "H -1.829 -1.674 -1.103", "H -0.688 -1.861 -2.867", "H -0.769 2.060 0.373", "H -2.466 -0.597 -0.087", "H 2.055 2.468 0.565", "H -1.431 -0.516 -2.590", "H 1.757 1.974 -0.889", "H 1.037 3.233 -2.660", "H 0.179 1.968 -2.412"], "intermediate 1": ["C 2.687 -0.367 1.801", "Si 1.203 -0.117 0.710", "O 1.202 -0.602 -0.880", "O 0.060 1.023 1.216", "O 0.219 -1.474 1.271", "Si 0.434 -2.736 2.316", "O -2.058 -1.505 0.006", "O -2.998 0.919 -0.206", "S -2.345 1.923 -1.062", "O -1.344 2.726 -0.136", "O -1.524 1.281 -2.102", "O -3.251 2.928 -1.571", "O 2.117 1.497 -0.126", "O -1.404 -1.493 -2.443", "O 1.068 2.217 -2.435", "H 3.393 0.473 1.776", "H 2.373 -0.517 2.846", "H 3.228 -1.274 1.485", "H 0.705 -1.414 -1.053", "H -0.601 0.649 1.820", "H -0.761 -3.605 2.202", "H 0.559 -2.253 3.713", "H 1.648 -3.514 1.965", "H -1.188 -1.505 0.535", "H -1.804 -1.645 -0.990", "H -1.444 -0.511 -2.502", "H -0.739 2.089 0.377", "H -2.427 -0.562 0.021", "H 2.202 2.271 0.453", "H -2.081 -1.821 -3.056", "H 1.715 1.821 -0.992", "H 1.028 3.176 -2.572", "H 0.130 1.924 -2.388"], "saddle 2": ["C 0.913 -1.324 -1.188", "Si 0.843 -0.518 0.487", "O 1.979 -0.855 1.648", "O -0.356 0.602 0.896", "O -0.214 -1.866 1.172", "Si 0.131 -2.964 2.385", "O -2.333 -2.005 0.012", "O -3.139 0.307 -0.955", "S -2.449 1.384 -1.682", "O -1.692 2.254 -0.587", "O -1.417 0.858 -2.579", "O -3.359 2.322 -2.308", "O 1.871 0.973 -0.106", "O 1.903 2.978 1.612", "O 1.148 1.872 -2.457", "H -0.104 -1.478 -1.578", "H 1.493 -0.766 -1.935", "H 1.366 -2.321 -1.068", "H 2.807 -0.354 1.619", "H -1.061 0.241 1.455", "H 0.309 -2.280 3.685", "H 1.334 -3.755 2.048", "H -1.049 -3.858 2.453", "H -1.290 -1.955 0.581", "H -2.253 -2.617 -0.739", "H 1.012 3.357 1.690", "H -1.109 1.656 -0.013", "H -2.585 -1.110 -0.372", "H 1.899 1.754 0.525", "H 2.468 3.725 1.355", "H 1.618 1.342 -1.013", "H 1.097 2.840 -2.481", "H 0.219 1.560 -2.560"], "intermediate 2": ["C 0.693 -1.104 -1.462", "Si 0.871 -0.456 0.268", "O 2.096 -0.962 1.258", "O -0.313 0.507 0.970", "O -0.091 -2.001 0.947", "Si 0.492 -3.264 1.906", "O 2.251 2.830 1.631", "O -3.314 0.470 -0.654", "S -2.672 1.636 -1.270", "O -1.818 2.345 -0.125", "O -1.715 1.246 -2.312", "O -3.607 2.663 -1.686", "O 1.785 1.064 -0.236", "O -2.451 -2.030 0.054", "O 0.830 2.269 -2.310", "H 1.107 -0.431 -2.225", "H 1.219 -2.070 -1.528", "H -0.364 -1.293 -1.695", "H 2.940 -0.491 1.210", "H -0.938 0.051 1.554", "H -0.636 -4.220 1.995", "H 0.842 -2.759 3.247", "H 1.651 -3.897 1.247", "H -1.065 -2.060 0.577", "H 3.035 2.610 2.160", "H -2.525 -2.581 -0.742", "H -1.186 1.681 0.295", "H 1.520 2.854 2.269", "H 1.968 1.747 0.489", "H -2.709 -1.119 -0.232", "H 1.432 1.568 -1.053", "H 0.782 3.230 -2.186", "H -0.108 1.964 -2.360"], "saddle 3": ["C 2.684 -0.657 1.345", "Si 1.430 -0.127 0.101", "O 1.247 -0.944 -1.311", "O 0.217 0.861 0.614", "O 0.093 -1.807 0.919", "Si -0.006 -2.526 2.421", "O -1.996 -1.860 -0.621", "O -2.820 0.766 -0.895", "S -2.130 1.776 -1.713", "O -1.196 2.601 -0.724", "O -1.239 1.149 -2.695", "O -3.018 2.775 -2.270", "O 2.319 1.167 -0.759", "O -2.088 0.295 1.825", "O 1.361 1.885 -2.916", "H 3.589 -0.036 1.274", "H 2.291 -0.563 2.369", "H 2.975 -1.706 1.180", "H 0.806 -1.804 -1.280", "H -0.532 0.524 1.180", "H -1.301 -3.238 2.512", "H 0.088 -1.494 3.479", "H 1.118 -3.478 2.567", "H -0.739 -1.845 0.339", "H -1.775 -2.240 -1.485", "H -2.327 0.997 2.450", "H -0.579 1.977 -0.223", "H -2.272 -0.933 -0.806", "H 2.635 1.929 -0.245", "H -2.552 0.526 0.994", "H 1.915 1.521 -1.702", "H 1.410 2.847 -3.037", "H 0.394 1.663 -2.889"], "the products' complex": ["C -1.398 3.262 -0.344", "Si -0.110 1.963 -0.192", "O 1.281 2.503 0.559", "O -0.642 0.760 0.807", "O -2.208 -1.011 -0.444", "Si -3.497 -0.521 -1.378", "O 1.662 -0.945 -1.584", "O 2.741 1.201 2.322", "S 2.685 -0.346 1.973", "O 3.196 -0.494 0.609", "O 1.259 -0.724 2.054", "O 3.503 -0.972 2.987", "O 0.240 1.391 -1.684", "O -0.219 -2.590 -0.936", "O 0.476 -3.281 1.410", "H -1.621 3.707 0.638", "H -2.327 2.835 -0.754", "H -1.063 4.064 -1.023", "H 1.848 3.130 0.083", "H 2.195 1.734 1.663", "H -3.930 -1.719 -2.129", "H -3.084 0.555 -2.312", "H -4.596 -0.023 -0.516", "H 2.257 -0.820 -0.801", "H 0.037 -2.929 0.009", "H 0.537 -1.969 -1.233", "H -1.703 -0.334 0.086", "H 2.232 -1.208 -2.323", "H 0.786 0.570 -1.748", "H -1.042 -2.007 -0.811", "H 0.020 0.195 1.280", "H 0.750 -2.404 1.770", "H -0.265 -3.573 1.964"], "saddle 4": ["C 2.433 -0.230 2.011", "Si 1.204 0.125 0.684", "O 1.267 -0.711 -0.706", "O -0.142 1.022 1.079", "O -0.038 -1.535 1.505", "Si 0.440 -2.984 2.190", "O -2.242 -1.562 0.178", "O -3.167 0.983 -0.585", "S -2.400 1.959 -1.354", "O -1.509 2.774 -0.317", "O -1.445 1.304 -2.272", "O -3.201 2.978 -2.000", "O 2.020 1.564 -0.077", "O -0.877 -1.381 -2.180", "O 1.164 2.133 -2.361", "H 3.182 0.574 2.077", "H 1.942 -0.325 2.990", "H 2.969 -1.169 1.799", "H 0.474 -1.051 -1.194", "H -0.773 0.610 1.689", "H -0.707 -3.919 2.123", "H 0.832 -2.743 3.596", "H 1.594 -3.534 1.442", "H -0.936 -1.547 1.011", "H -1.872 -1.748 -0.713", "H -1.150 -0.451 -2.362", "H -0.944 2.142 0.226", "H -2.591 -0.650 0.071", "H 2.159 2.364 0.460", "H -0.761 -1.811 -3.040", "H 1.677 1.849 -1.036", "H 1.190 3.085 -2.550", "H 0.208 1.882 -2.383"]}, "run_times": ["search by a learned potential (OrbMol-v2) plus a model of solvation (33 atoms): 641 s on 32 vCPUs (AMD EPYC).", "convergence of saddles, with the descents to their ends, by B3LYP-D4 in C-PCM water, in PySCF, 8 runs (33 atoms): 143 to 1,598 s each on 16 vCPUs (AMD EPYC).", "relaxation of the lowest candidates by B3LYP-D4 in C-PCM water, in PySCF, 5 runs (33 atoms): 80 to 704 s each on 16 vCPUs (AMD EPYC, Intel Xeon).", "vibrations by B3LYP-D4 in C-PCM water, in PySCF, 8 runs (33 atoms): 755 to 1,885 s each on 32 vCPUs (AMD EPYC, Intel Xeon).", "def2-TZVPD single points in PySCF, in four functionals in SMD water, and in ωB97M-V also in C-PCM and a vacuum, 11 runs (33 atoms): 892 to 1,952 s each on 8 vCPUs (AMD EPYC, Intel Xeon).", "search by a learned potential (OrbMol-v2) plus a model of solvation, 3 runs (11 to 19 atoms): 84 to 861 s each on 16 vCPUs (AMD EPYC, Intel Xeon).", "relaxation of the lowest candidates by B3LYP-D4 in C-PCM water, in PySCF, 4 runs (3 to 14 atoms): 17 to 193 s each on 4 vCPUs (AMD EPYC).", "vibrations by B3LYP-D4 in C-PCM water, in PySCF, 4 runs (3 to 14 atoms): 7 to 393 s each on 4 vCPUs (AMD EPYC).", "relaxation of the lowest candidates by B3LYP-D4 in C-PCM water, in PySCF (19 atoms): 231 s on 8 vCPUs (AMD EPYC).", "vibrations by B3LYP-D4 in C-PCM water, in PySCF (19 atoms): 285 s on 16 vCPUs (AMD EPYC).", "search by a learned potential (OrbMol-v2) plus a model of solvation, 2 runs (3 to 6 atoms): 10 to 18 s each on 4 vCPUs (AMD EPYC).", "def2-TZVPD single points in PySCF, in four functionals in SMD water, and in ωB97M-V also in C-PCM and a vacuum, 5 runs (3 to 19 atoms): 18 to 340 s each on 4 vCPUs (AMD EPYC)."]}